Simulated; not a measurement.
{"formula": "Sr2Ag2Sn3", "space_group": "Cmcm", "property": "Bader charges", "method": {"name": "r²SCAN, with Bader's analysis of the density", "program": "our DFT code", "known_error": "In our tests on over 100 crystals, our DFT code's and VASP's mean charges of an element differed by 0.01 e in the median, and by about 0.3 e at most, in perchlorates, where our DFT code's match a calculation with all the electrons."}, "notes": ["Sites are numbered by element in the order of the structure's list, and are given only where an element's atoms differ by 0.05 e or more.", "A Bader charge is not an oxidation state: in a salt it's usually smaller, and in an alloy it also counts how the atoms share the space.", "Our own script averages the atoms' charges, and gives any maximum of the density on a bond between two like atoms of a non-metal or metalloid to those atoms.", "Electrons between the atoms, as in an electride, count as an atom's unless the density has a maximum there.", "The values leave out spin–orbit coupling."], "structure": {"cell": {"a": 4.856, "b": 20.894, "c": 7.629}, "sites": [["Sr", "4c", 0, 0.0558, 0.25], ["Sr", "4c", 0, 0.8388, 0.25], ["Ag", "8f", 0, 0.3094, 0.5608], ["Sn", "4c", 0, 0.2244, 0.25], ["Sn", "8f", 0, 0.4366, 0.0655]], "relaxed_in": "r²SCAN", "starting_structure": "a calculated one from the Alexandria database"}, "values": {"mean_charges_e": {"Sr": 1.38, "Ag": -0.4, "Sn": -0.65}, "charges_of_unlike_sites_e": {"Sn1": -0.38, "Sn2": -0.79}, "mean_basin_volumes_Å3": {"Sr": 20.6, "Ag": 24.4, "Sn": 34.5}}, "ground_state": {"method": "r²SCAN", "program": "our DFT code", "energy_above_hull_meV_per_atom": 9, "magnetic_order": "none"}, "run_times": {"this_property": ["Our DFT code, r²SCAN single point with Bader charges (14 atoms, 240 k-points): 15 s on 16 vCPUs (AMD EPYC)."]}}